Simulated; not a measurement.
{"material": "HfIr₃ on Ge(110)", "family": "metallic compounds on silicon and germanium", "design": {"semiconductor": "Ge", "face": "(110)", "contact": "HfIr3"}, "name": "HfIr₃ on Ge(110)", "semiconductor": "Ge", "semiconductor_face": "(110)", "contact": "HfIr3", "contact_structure": "relaxed from COD 1522740", "contact_space_group": "Pm-3m", "spin": "none, so any magnetic order is left out", "terminating_element": null, "segregated_element": null, "method": "Periodic cells of alternating semiconductor and contact, each with two interfaces and its own orientation of the contact, which takes the strain. The learned potential PET-MAD chose each cell's endings and arrangement. Our DFT code then relaxed all but the semiconductor's middle in r²SCAN (PAW, 480 eV). A barrier joins r²SCAN's Fermi level to the bulk's HSE06 band edges through the electrostatic potential in that middle, with spin–orbit coupling in the valence edge. It and the interface energy are means of the cell's two interfaces. The interface energy is against the bulk semiconductor and the strained contact, whose strain energy is the learned potential's, at the chemical potentials given, which are in the middle of any range that is left free, and against the pure element for any added atoms. That with no reservoir has each cell at the potentials that favour it least, of those that the two crystals allow. A relaxation has settled once its forces are under 0.12 eV/Å and the next step promises under 0.03 eV, or once they are under 0.35 eV/Å and two steps have gained under 0.03 eV.", "check_against_measurements": {"summary": "This method failed its comparison with measurements on such contacts. Against published barriers of 12 compound contacts on Si and Ge, half of them sputtered nitrides and most with one reading, it was 0.30 eV off (root mean square). The difference between two contacts was 0.36 eV off, which is worse than the 0.26 eV of predicting none, and had the right sign in only 7 of 18 pairs that differ by 0.2 eV or more. Three of the nitrides, including the worst miss, had an amorphous layer at the interface, which the calculation lacks, but it fails without them too. SiGe and interface energies are unchecked. So these values are this method's, and aren't known to be a real contact's.", "properties": {}}, "known_limit": "In the comparison with measurements, six of the seven contacts on Ge whose electron barriers were calculated under 0.35 eV measure 0.49 to 0.60 eV. So a low calculated electron barrier on Ge, or a high one for holes, is probably not a real contact's.", "notes": ["with one cell, the barrier is that of the arrangement found, and another search could give a different one", "every interface is clean and at 0 K; the search lets the outer 3 to 4 Å of each crystal mix, which for a reactive metal can take up most or all of the contact, as that may be only 11 Å thick", "the search is short and can miss the lowest arrangement, and the barriers have no image lowering or band bending", "the k-mesh is shifted to leave out the zone's centre, so states at a band's very edge aren't sampled; a negative barrier means that the Fermi level lies in the band, and its size is rough", "VASP supplied the band edges' small steps from the k-mesh to the true extrema, and the spin–orbit shift"], "electron_barrier_eV": 0.49, "hole_barrier_eV": 0.16, "hse06_band_gap_eV": 0.65, "interface_energy_J_per_m2": 0.12, "interface_energy_with_no_reservoir_J_per_m2": 0.52, "values_are": "means over the cells", "cells_without_a_result": 0, "barrier_standard_error_eV": 0.14, "barrier_standard_error_is": "from the 0.14 eV by which such a contact's cells usually scatter", "chemical_potentials_against_the_elements_eV": {"Ge": 0.0, "Hf": -1.7, "Ir": -0.57}, "cells": [{"contact_face": "(110)", "contact_strains_percent": [1.8, 1.8], "area_angstrom2": 45.6, "formula": "Ge52Hf10Ir26", "electron_barrier_eV": 0.49, "hole_barrier_eV": 0.16, "interface_energy_J_per_m2": 0.12, "k_mesh": [4, 4, 1], "largest_force_eV_per_angstrom": 0.051, "relaxation_settled": true, "thickest_mixed_layer_angstrom": 0.0, "contact_atoms": 36, "contact_atoms_over_3.6_angstrom_from_the_semiconductors": 20, "structure_from_the_learned_potential": {"lattice_angstrom": [[4.013, 5.676, 0.0], [-4.013, 5.676, 0.0], [-2.011, 2.817, 38.216]], "species": ["Hf", "Hf", "Ir", "Ir", "Ir", "Ir", "Ir", "Ir", "Hf", "Hf", "Ir", "Ir", "Ge", "Ge", "Ge", "Ge", "Ge", "Ge", "Ge", "Ge", "Ge", "Ge", "Ge", "Ge", "Ge", "Ge", "Ge", "Ge", "Ge", "Ge", "Ge", "Ge", "Ge", "Ge", "Ge", "Ge", "Ge", "Ge", "Ge", "Ge", "Ge", "Ge", "Ge", "Ge", "Ge", "Ge", "Ge", "Ge", "Ge", "Ge", "Ge", "Ge", "Ge", "Ge", "Ge", "Ge", "Ge", "Ge", "Ge", "Ge", "Ge", "Ge", "Ge", "Ge", "Ir", "Ir", "Hf", "Hf", "Ir", "Ir", "Ir", "Ir", "Ir", "Ir", "Hf", "Hf", "Ir", "Ir", "Ir", "Ir", "Hf", "Hf", "Ir", "Ir", "Ir", "Ir", "Ir", "Ir"], "cartesian_positions_angstrom": [[0.001, 11.252, -17.367], [0.001, 5.577, -17.367], [0.006, 2.732, -17.343], [0.006, 8.407, -17.343], [-2.003, 7.032, -15.979], [2.01, 7.032, -15.979], [2.009, 4.177, -15.963], [-2.004, 4.177, -15.963], [0.002, 8.472, -14.685], [0.002, 2.796, -14.685], [0.001, 11.242, -14.434], [0.001, 5.566, -14.434], [2.008, 6.538, -13.529], [-2.005, 6.538, -13.529], [0.002, 10.034, -12.229], [0.002, 4.358, -12.228], [2.009, 2.847, -12.004], [-2.005, 2.847, -12.004], [0.004, 5.671, -10.091], [4.018, 5.671, -10.091], [-2.002, 7.108, -10.013], [2.012, 7.108, -10.013], [0.001, 4.268, -8.056], [0.001, 9.944, -8.056], [-2.006, 2.845, -8.013], [2.008, 2.845, -8.013], [-2.007, 7.095, -6.02], [2.007, 7.095, -6.02], [-4.013, 5.676, -6.02], [0.0, 5.676, -6.02], [0.0, 9.932, -4.013], [0.0, 4.257, -4.013], [-2.007, 8.514, -4.013], [-2.007, 2.838, -4.013], [-2.007, 7.095, -2.007], [2.007, 7.095, -2.007], [-4.013, 5.676, -2.007], [0.0, 5.676, -2.007], [0.0, 9.932, 0.0], [0.0, 4.257, 0.0], [-2.007, 8.514, 0.0], [-2.007, 2.838, 0.0], [-2.007, 7.095, 2.007], [2.007, 7.095, 2.007], [-4.013, 5.676, 2.007], [0.0, 5.676, 2.007], [0.0, 9.932, 4.013], [0.0, 4.257, 4.013], [-2.007, 8.514, 4.013], [-2.007, 2.838, 4.013], [-2.007, 7.095, 6.02], [2.007, 7.095, 6.02], [-4.013, 5.676, 6.02], [0.0, 5.676, 6.02], [0.0, 9.925, 8.008], [0.0, 4.249, 8.008], [2.007, 8.488, 8.068], [-2.006, 8.488, 8.068], [-0.002, 11.341, 9.995], [-0.002, 5.665, 9.995], [2.004, 7.179, 10.208], [-2.01, 7.179, 10.208], [-0.003, 9.355, 11.514], [-0.003, 3.679, 11.514], [2.003, 8.381, 12.413], [-2.011, 8.381, 12.413], [-2.008, 5.614, 12.666], [2.005, 5.614, 12.666], [-0.002, 6.992, 13.95], [-0.002, 1.317, 13.95], [0.0, 9.85, 13.964], [0.0, 4.174, 13.964], [-2.006, 5.548, 15.326], [2.008, 5.548, 15.326], [-2.01, 8.393, 15.348], [2.003, 8.393, 15.348], [-0.002, 9.806, 16.725], [-0.002, 4.13, 16.725], [-0.001, 6.97, 16.712], [-0.001, 1.294, 16.712], [-2.011, 5.56, 18.099], [2.002, 5.56, 18.099], [-2.005, 8.398, 18.099], [2.008, 8.398, 18.099], [-0.002, 6.967, 19.488], [-0.002, 1.292, 19.488], [-0.001, 4.132, 19.475], [-0.001, 9.808, 19.475]]}, "structure_relaxed_in_r2scan": {"lattice_angstrom": [[4.013, 5.676, 0.0], [-4.013, 5.676, 0.0], [-2.008, 2.826, 38.167]], "species": ["Hf", "Hf", "Ir", "Ir", "Ir", "Ir", "Ir", "Ir", "Hf", "Hf", "Ir", "Ir", "Ge", "Ge", "Ge", "Ge", "Ge", "Ge", "Ge", "Ge", "Ge", "Ge", "Ge", "Ge", "Ge", "Ge", "Ge", "Ge", "Ge", "Ge", "Ge", "Ge", "Ge", "Ge", "Ge", "Ge", "Ge", "Ge", "Ge", "Ge", "Ge", "Ge", "Ge", "Ge", "Ge", "Ge", "Ge", "Ge", "Ge", "Ge", "Ge", "Ge", "Ge", "Ge", "Ge", "Ge", "Ge", "Ge", "Ge", "Ge", "Ge", "Ge", "Ge", "Ge", "Ir", "Ir", "Hf", "Hf", "Ir", "Ir", "Ir", "Ir", "Ir", "Ir", "Hf", "Hf", "Ir", "Ir", "Ir", "Ir", "Hf", "Hf", "Ir", "Ir", "Ir", "Ir", "Ir", "Ir"], "cartesian_positions_angstrom": [[0.001, 11.236, -17.33], [0.001, 5.56, -17.33], [0.001, 2.717, -17.313], [0.001, 8.393, -17.313], [-2.006, 7.026, -15.947], [2.008, 7.026, -15.947], [2.008, 4.176, -15.936], [-2.006, 4.176, -15.936], [0.001, 8.472, -14.66], [0.001, 2.796, -14.66], [0.001, 11.251, -14.44], [0.001, 5.575, -14.44], [2.008, 6.561, -13.521], [-2.006, 6.561, -13.521], [0.0, 10.058, -12.203], [0.0, 4.382, -12.203], [2.007, 2.872, -11.985], [-2.006, 2.872, -11.985], [0.001, 5.679, -10.075], [4.014, 5.679, -10.075], [-2.006, 7.111, -10.002], [2.007, 7.111, -10.002], [0.0, 4.264, -8.049], [0.0, 9.94, -8.049], [-2.006, 2.841, -8.004], [2.007, 2.841, -8.004], [-2.007, 7.095, -6.02], [2.007, 7.095, -6.02], [-4.013, 5.676, -6.02], [0.0, 5.676, -6.02], [0.0, 9.932, -4.013], [0.0, 4.257, -4.013], [-2.007, 8.514, -4.013], [-2.007, 2.838, -4.013], [-2.007, 7.095, -2.007], [2.007, 7.095, -2.007], [-4.013, 5.676, -2.007], [0.0, 5.676, -2.007], [0.0, 9.932, 0.0], [0.0, 4.257, 0.0], [-2.007, 8.514, 0.0], [-2.007, 2.838, 0.0], [-2.007, 7.095, 2.007], [2.007, 7.095, 2.007], [-4.013, 5.676, 2.007], [0.0, 5.676, 2.007], [0.0, 9.932, 4.013], [0.0, 4.257, 4.013], [-2.007, 8.514, 4.013], [-2.007, 2.838, 4.013], [-2.007, 7.095, 6.02], [2.007, 7.095, 6.02], [-4.013, 5.676, 6.02], [0.0, 5.676, 6.02], [-0.0, 9.935, 8.006], [-0.0, 4.259, 8.006], [2.007, 8.502, 8.059], [-2.007, 8.502, 8.059], [-0.0, 11.373, 9.986], [-0.0, 5.698, 9.986], [2.006, 7.209, 10.196], [-2.007, 7.209, 10.196], [-0.0, 9.384, 11.518], [-0.0, 3.709, 11.518], [2.006, 8.399, 12.436], [-2.007, 8.399, 12.436], [-2.007, 5.621, 12.656], [2.006, 5.621, 12.656], [-0.0, 7.0, 13.933], [-0.0, 1.325, 13.933], [-0.0, 9.849, 13.944], [-0.0, 4.173, 13.944], [-2.007, 5.541, 15.31], [2.006, 5.541, 15.31], [-2.007, 8.384, 15.328], [2.006, 8.384, 15.328], [-0.001, 9.798, 16.716], [-0.001, 4.122, 16.716], [-0.0, 6.974, 16.696], [-0.0, 1.298, 16.696], [-2.007, 5.548, 18.083], [2.006, 5.548, 18.083], [-2.007, 8.386, 18.082], [2.006, 8.386, 18.082], [-0.001, 6.975, 19.47], [-0.001, 1.3, 19.469], [-0.0, 4.122, 19.448], [-0.0, 9.797, 19.448]]}}], "notes_on_the_results": {"notes": ["the search could add or remove atoms at the chemical potentials given, as if from a reservoir, and the interface energy includes what that gained; had the two crystals been their only source, with pure elements left over, the same cells would give 0.52 J/m², or less if those elements reacted in turn"]}, "run_times": ["structure search with the learned potential PET-MAD, 4 runs (88 to 196 atoms): 635 to 2,013 s each on 16 vCPUs (AMD EPYC).", "r²SCAN relaxation in our DFT code (88 atoms): 64 s on 16 vCPUs (AMD EPYC).", "r²SCAN single point in our DFT code (88 atoms): 360 s on 16 vCPUs (AMD EPYC)."]}